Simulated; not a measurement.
{"formula": "AcCdPO", "space_group": "P4/nmm", "property": "electric field gradients and quadrupole couplings", "method": {"name": "r²SCAN", "program": "dft", "known_error": "In our tests on 74 crystals, 83 quadrupole couplings of various elements lay typically 10% from the measured ones, and within 25% four times in five, though small ones can be far off."}, "notes": ["The gradients are for atoms at rest. Vzz is the tensor's principal value of largest size. A coupling is the size of eQVzz/h, for the isotope's tabulated quadrupole moment Q (Stone, IAEA, INDC(NDS)-0833, 2021).", "We haven't compared a gradient at Ac with measurement, so the known error doesn't cover it.", "The values leave out spin–orbit coupling.", "The remaining notes are on the crystal's structure and ground state.", "The gap in r²SCAN is typically 20 to 30% too narrow, by our tests."], "structure": {"origin_choice": 2, "cell": {"a": 4.264, "c": 9.367}, "sites": [["Ac", "2c", 0.25, 0.25, 0.3653], ["Cd", "2a", 0.75, 0.25, 0], ["P", "2c", 0.25, 0.25, 0.8241], ["O", "2b", 0.75, 0.25, 0.5]], "relaxed_in": "r²SCAN", "starting_structure": "a calculated one from the Alexandria database"}, "values": {"sites": {"Ac": {"Vzz_1e21_V_per_m2": 25.0, "asymmetry": 0.0}, "Cd": {"Vzz_1e21_V_per_m2": -1.55, "asymmetry": 0.0}, "P": {"Vzz_1e21_V_per_m2": 0.74, "asymmetry": 0.0}, "O": {"Vzz_1e21_V_per_m2": 0.29, "asymmetry": 0.0, "Vzz_axis": "along c", "isotope": "17O", "quadrupole_coupling_size_MHz": 0.182, "highest_NQR_line_MHz": 0.055}}}, "ground_state": {"method": "r²SCAN", "program": "dft", "energy_above_hull_meV_per_atom": 0, "magnetic_order": "none"}, "notes_on_the_results": {"notes": ["By Löwdin's projections, O's p orbital along the axis of Vzz holds 1.62 electrons, and the two across it 1.61 each on average. These counts move charge from anions to cations, so they compare only between sites with like neighbours, and to about 0.03 electron. In our tests an imbalance of under 0.2 electron followed the gradient poorly."]}, "run_times": {"this_property": ["r²SCAN single point with electric field gradients (8 atoms, 216 k-points): 9 s on 4 vCPUs (AMD EPYC).", "r²SCAN single point (8 atoms, 216 k-points): 11 s on 4 vCPUs (AMD EPYC).", "Together these used 80 vCPU-seconds."]}}